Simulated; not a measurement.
{"formula": "Ba2La2Se5", "space_group": "Cmce", "property": "electric field gradients and quadrupole couplings", "method": {"name": "r²SCAN+rVV10", "program": "dft", "known_error": "In our tests on 74 crystals, 83 quadrupole couplings of various elements lay typically 10% from the measured ones, and within 25% four times in five, though small ones can be far off."}, "notes": ["The gradients are for atoms at rest. Vzz is the tensor's principal value of largest size. A coupling is the size of eQVzz/h, for the isotope's tabulated quadrupole moment Q (Stone, IAEA, INDC(NDS)-0833, 2021). A site's number counts its element's sites in the structure's order.", "The remaining notes are on the crystal's structure and ground state.", "The gap in r²SCAN+rVV10 is typically 20 to 30% too narrow, by our tests."], "caution": "Some of these results are doubtful; see the notes after them.", "structure": {"cell": {"a": 15.768, "b": 8.296, "c": 8.306}, "sites": [["Ba", "8d", 0.2, 0, 0], ["La", "8f", 0, 0.1594, 0.3401], ["Se", "4a", 0, 0, 0], ["Se", "16g", 0.1266, 0.1526, 0.6508]], "relaxed_in": "r²SCAN+rVV10", "starting_structure": "a calculated one from the Alexandria database"}, "values": {"sites": {"Ba": {"Vzz_1e21_V_per_m2": -9.29, "asymmetry": 0.96, "isotope": "137Ba", "quadrupole_coupling_size_MHz": 53.0, "highest_NQR_line_MHz": 30.3}, "La": {"Vzz_1e21_V_per_m2": 1.57, "asymmetry": 0.5, "Vzz_axis": "at 42° to its shortest bond (to Se)", "isotope": "139La", "quadrupole_coupling_size_MHz": 7.81, "highest_NQR_line_MHz": 1.63}, "Se1": {"Vzz_1e21_V_per_m2": -7.94, "asymmetry": 0.04}, "Se2": {"Vzz_1e21_V_per_m2": 5.58, "asymmetry": 0.88}}}, "ground_state": {"method": "r²SCAN+rVV10", "program": "dft", "energy_above_hull_meV_per_atom": 6, "magnetic_order": "none"}, "notes_on_the_results": {"notes": ["Where the asymmetry is near 1, Vzz's sign and axis say little."]}, "run_times": {"this_property": ["r²SCAN+rVV10 single point with electric field gradients (18 atoms, 90 k-points): 16 s on 16 vCPUs (AMD EPYC)."]}}